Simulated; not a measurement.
{"formula": "BaAs2P", "space_group": "C2/m", "property": "band gap", "method": {"name": "HSE06, without phonons or spin–orbit coupling, but for the values that name the coupling", "program": "dft"}, "notes": ["HSE06's band edges were sought on its k-mesh, at points where the ground state's bands lie at or near their edges, and where its own levels pointed to a narrower gap. So a place that symmetry doesn't fix is usually taken from those bands, and is only rough.", "Coordinates of k are in the reciprocal axes of the conventional cell."], "structure": {"cell": {"a": 11.794, "b": 7.95, "c": 4.952, "beta": 113.24}, "sites": [["Ba", "4i", 0.173, 0, 0.3244], ["As", "8j", 0.0922, 0.2627, 0.7281], ["P", "4i", 0.4064, 0, 1.0011]], "relaxed_in": "r²SCAN+rVV10", "starting_structure": "a calculated one, made by putting other elements into a structure from the Materials Project or the Crystallography Open Database and relaxing it with the learned potential PET-OMat"}, "values": {"band_gap_eV": 0.91, "gap_type": "indirect", "valence_top_at": "near k = (0.06, 0, 0.39)", "conduction_bottom_at": "near k = (0.12, 0, −0.02)", "least_direct_gap_eV": 1.44, "least_direct_gap_at": "near k = (0.12, 0, −0.02)", "band_gap_with_spin_orbit_eV": 0.91}, "ground_state": {"method": "r²SCAN+rVV10", "program": "dft", "energy_above_hull_meV_per_atom": 11, "band_gap_eV": 0.61, "magnetic_order": "none"}, "notes_on_the_results": {"notes": ["Spin–orbit coupling doesn't change the gap in r²SCAN on this structure, and so is taken not to change HSE06's."], "on_the_method": {"known_error": "In our tests on 27 semiconductors to which it gave under 1 eV, HSE06 missed the measured gap by 0.2 eV on average."}}, "run_times": {"this_property": ["HSE06 single point with band energies (8 atoms, 75 k-points, bands at 9 k-points): 26 s on 16 vCPUs (AMD EPYC).", "r²SCAN single point, 2 runs (8 atoms): 5 s (45 k-points) and 10 s (168 k-points) on 4 vCPUs (AMD EPYC).", "r²SCAN single point with band energies (8 atoms, 120 k-points, bands at 188 k-points): 13 s on 16 vCPUs (AMD EPYC).", "r²SCAN single point with band energies, 2 runs (8 atoms, 120 k-points): 31 s (bands at 15 k-points) and 36 s (bands at 29 k-points) on 4 vCPUs (Intel Xeon).", "r²SCAN+SOC single point with band energies (8 atoms, 75 k-points, with a search for the band edges over many further k-points): 14 s on 16 vCPUs (AMD EPYC).", "Together these used 20 vCPU-minutes.", "Of these, the runs added for a study of the band edges with spin–orbit coupling (methods run: r²SCAN, r²SCAN+SOC) used 13 vCPU-minutes.", "A calculation may also rest on runs that weren't added for it."]}}